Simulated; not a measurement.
{"formula": "FeBO3", "space_group": "R-3c", "property": "the paramagnet's gap, local moment and mass enhancement, from its frontier d bands alone", "method": {"name": "DMFT on the frontier bands, starting from the crystal as relaxed in r²SCAN+U (U = 2.5 eV on Fe)", "program": "w2dynamics 1.1.5; Quantum ESPRESSO 7.5; our DFT code; TRIQS 4.0.2", "settings": {"bands": "r2scan", "kelvin": 600}, "run_in": "r²SCAN+DMFT on the frontier bands at 600 K", "in_general": "Dynamical mean-field theory, by quantum Monte Carlo without magnetic order, on only the r²SCAN d bands at the Fermi level, which must stand apart. U and J come from the constrained RPA, raised by 15% (PBEsol's by 30%) where only some d orbitals count. Only density–density terms are kept. Correlations between atoms, spin–orbit coupling and other bands, which may narrow a gap, are left out. Quantum ESPRESSO gives the bands, our DFT code U and J, w2dynamics the impurity's solution, and TRIQS the lattice sums. Our own scripts choose the bands, run the loop, fit the self-energy, and derive gaps, masses and γ."}, "values": {"paramagnet's_state_by_DMFT_on_the_frontier_bands_(insulator_semimetal_bad_metal_damped_metal_or_Fermi_liquid)": null, "paramagnet's_gap_by_DMFT_on_the_frontier_bands_in_eV": null, "gap_clear_of_the_other_bands_in_DMFT_on_the_frontier_bands": null, "mass_enhancement_by_DMFT_on_the_frontier_bands": null, "electronic_heat_capacity_coefficient_γ_by_DMFT_on_the_frontier_bands_per_formula_unit_in_mJ/(mol_K²)": null, "paramagnet's_lasting_local_moment_along_one_axis_by_DMFT_on_the_frontier_bands_in_μB": null, "instantaneous_local_moment_along_one_axis_by_DMFT_on_the_frontier_bands_in_μB": null}, "structure": {"cell": {"a": 4.633, "c": 14.535}, "sites": [["Fe", "6b", 0, 0, 0], ["B", "6a", 0, 0, 0.25], ["O", "18e", 0.2972, 0, 0.25]], "relaxed_in": "r²SCAN+U (U = 2.5 eV on Fe)", "starting_structure": "a measured one from the Crystallography Open Database"}, "notes_on_the_results": {"notes": ["DMFT of the paramagnet at 600 K, by w2dynamics and TRIQS on Fe's d bands alone, which in Quantum ESPRESSO's r²SCAN (with PBEsol's pseudopotentials) without spin are 3.52 eV wide and hold 5 electrons in five orbitals on each Fe. The constrained RPA, by our DFT code, gives U = 4.3 and J = 0.51 eV. Without spin, r²SCAN split the d orbitals of the high-spin salts Li₆MnCl₈, MnPS₃ and CoCl₂ about twice as far as PBEsol did. With five electrons that lowers the cost of moving one, and can give a false low spin.", "The loop did not settle: the Monte Carlo's chains were in different spin states of Fe. That happens close to a Mott transition or a change of spin state, and in a lightly doped Mott insulator. The state and numbers below are only those of its last iterations, and don't count as results.", "The paramagnet is an insulator, with a gap of 1.6 eV, where the bands have none. That counts these bands alone. In r²SCAN the nearest others lie 1.5 eV below the Fermi level and 6.0 eV above it, which is outside the gap if it opens evenly about that level.", "The number of electrons on each Fe fluctuates by ±0.25. Electrons in each orbital, lowest level first (x lies along a, and z at right angles to a and b): t₂g 1.90 × 2; t₂g (dz²) 1.17; eg 0.01 × 2. The bands have 1.74, 1.42 and 0.05.", "Its moment is 1.03 μB at any instant, as a root mean square along one axis, and 1.00 μB of that lasts rather than being screened. The ground state has 4.1 μB, so its atoms were probably relaxed for another spin state than this one. The states peak at roughly −1.4, +1.0 and +2.9 eV from the middle of the gap."]}, "run_times": {"this_calculation": ["Quantum ESPRESSO, r²SCAN ground state and orbital-projected bands (10 atoms): 2.1 min on 16 vCPUs (AMD EPYC)."]}}